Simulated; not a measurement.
{"property": "XPS core-level shifts at a defect", "host": "monoclinic HfO₂", "formula": "HfO2", "space_group": "P2_1/c", "defect": "an interstitial F", "symbol": "F_i(-1)", "charge": -1, "series": ["Core-level shifts of F in monoclinic HfO₂", "Core-level shifts of the host's atoms around an interstitial guest in monoclinic HfO₂"], "method": "Every value is calculated by DFT, and not measured, in the plane-wave PAW program VASP 6.6.1. The cell has 144 sites, on a lattice from r²SCAN in our DFT code, with one mean-value k-point, a cutoff of 410 eV and the PAW files F, Hf_sv_GW and O. The start is the lowest state of this charge in an earlier search of many sites, shapes and spins, in r²SCAN and HSE06. Its relaxation is in the meta-GGA r²SCAN, as a closed shell. That state's bonds, charges and core levels are used to choose at most three atoms, within 5.5 Å of the defect. On that structure, r²SCAN, the screened hybrid HSE06 and the GGA PBEsol give each one's binding energy as the difference of two total energies (ΔSCF), without and with a whole core hole. Its electron leaves the cell, the valence electrons relax, and the atoms and the other core electrons are held. The hole has no spin, and there is no spin–orbit coupling. Such an energy holds a constant of the PAW file, so only its shift is given, from a reference in the same supercell. Our own code aligns each cell with the perfect one by its far atoms' core levels, and takes out the potential of a charged defect's images, as Kumagai and Oba's point charges (Phys. Rev. B 89, 195205) in the crystal's calculated static permittivity. Bader charges are from critic2, with the smooth valence density summed in the whole density's basins, so they can differ from all-electron ones. The warm-ups start from neutral atoms' density, which in a charged cell draws a harmless warning from VASP's mixer (BRMIX).", "definitions": "A positive shift is to a higher binding energy. It's that between two peaks of one sample, with one Fermi level, in the limit of few defects. A defect that moves the Fermi level also moves all the peaks together, which isn't counted. A charged defect's own potential is counted, with no screening by free carriers or by a nearby defect of the other sign. The initial-state part is from the Kohn–Sham core level in the ground state, and the screening part is the rest, which is negative where the electrons screen the hole better than at the reference. The final state is the one that an SCF with a closed shell reached, and there are no satellites, widths or intensities. Few atoms lie beside a dilute defect, so a shift doesn't show that its peak could be seen. A small v is a vacancy.", "lab_check": "This method missed its lab check, whose mark was a mean miss of 25%. On 36 shifts of a host's atom with one or two known bonds changed, r²SCAN's mean miss was 0.63 eV, or 56% of the measured shifts' mean size (59% in HSE06 and 52% in PBEsol). Of the 34 that were measured at 0.3 eV or more, it gave 33 the right sign and 1 almost no shift, but it gave the smaller shift of Si–H in silicon the wrong sign. All are lines of O, C, Si, Ge or As, so no metal's line was checked, and none was measured at a lone defect in a bulk crystal. They are of the same bond at a surface, at an interface or in a film, where its strain, screening and charge differ. Our shift was too large in 13 of the 14 where our defect was charged (mostly O–H), and too small in 15 of the 22 where it was neutral. On 6 shifts between two forms of a guest, mostly in heavily doped or implanted samples, r²SCAN's mean miss was 2.55 eV (89%), with every sign right. Most of that miss is from two shifts in SiO₂ between forms of opposite charge, which it made about 2.5 times too large.", "known_error": "In our tests in r²SCAN, a cell about twice as large moved 35 shifts at 16 charged defects by a mean 0.02 eV (1.5% of their mean size) and at most 0.08, and 12 shifts at 6 neutral ones by a mean 0.04 eV (6%) and at most 0.15, at a deep defect in silicon. A cutoff of 600 eV with harder PAW files for the light elements moved 20 shifts by a mean 0.01 eV (0.7%). Like atoms' core levels in the perfect cells differ by up to 0.04 eV, and mostly by under 0.01, so a shift of under 0.1 eV means little. Searching 61 defects again, with three times the random moves, found a lower state at 7 of their 183 stable charges (4%).", "notes": ["A list of an atom's neighbours stops at twelve or fourteen, and may skip mere contacts, so more atoms can lie within its range of lengths.", "In our tests on a few gas molecules, this PAW file for Hf, with its frozen core, made Hf 4f shifts from the HfO₂ molecule's line about 0.3 eV (19%) larger than all-electron ΔSCF's in PySCF."], "lines": [{"line": "F 1s", "atom": "F1", "which": "the defect's own F", "neighbours_in_r²SCAN": "3 Hf at 2.14 to 2.46 Å and 6 O at 2.25 to 2.58 Å", "Bader_charge_in_r²SCAN_e": -0.79, "against": "the line of F_O(+1) in the same crystal", "shift_eV": {"r²SCAN": -2.22, "HSE06": -2.28, "PBEsol": -2.1}, "agreement_between_methods": "The three methods agree on the sign. They span 0.18 eV, or 8% of their mean size.", "parts_in_r²SCAN_eV": {"initial_state": -2.03, "screening": -0.19}, "alignment_and_images_included_in_r²SCAN_eV": -0.32, "reference_sites_in_r²SCAN": [{"neighbours": "3 Hf at 2.15 to 2.28 Å and 6 O at 2.48 to 2.77 Å", "Bader_charge_e": -0.79}], "shift_in_r²SCAN_in_a_cell_of_288_sites_eV": -2.27}, {"line": "Hf 4f", "atom": "Hf2", "which": "the Hf whose bonds the defect changes most, or one of several such, which is on or near a site of its own, 2.1 Å from the nearest part of the defect", "neighbours_in_r²SCAN": "7 O at 2.05 to 2.29 Å and 1 F at 2.14 Å", "Bader_charge_in_r²SCAN_e": 2.67, "against": "the line of Hf in the perfect crystal", "shift_eV": {"r²SCAN": -0.18, "HSE06": -0.19, "PBEsol": -0.18}, "agreement_between_methods": "The three methods agree on the sign. They span 0.01 eV, or 5% of their mean size.", "parts_in_r²SCAN_eV": {"initial_state": -0.16, "screening": -0.02}, "alignment_and_images_included_in_r²SCAN_eV": -0.12, "reference_sites_in_r²SCAN": [{"neighbours": "7 O at 2.04 to 2.25 Å", "Bader_charge_e": 2.65}], "shift_in_r²SCAN_in_a_cell_of_288_sites_eV": -0.19}, {"line": "O 1s", "atom": "O3", "which": "of the O at and around the defect, the one with the largest initial-state shift, which is on or near a site of its own, 2.2 Å from the nearest part of the defect", "neighbours_in_r²SCAN": "3 Hf at 2.06 to 2.11 Å, 1 F at 2.25 Å and 2 O at 2.47 to 2.64 Å", "Bader_charge_in_r²SCAN_e": -1.27, "against": "the line of O on the same kind of site in the perfect crystal", "shift_eV": {"r²SCAN": -0.61, "HSE06": -0.6, "PBEsol": -0.56}, "shift_from_the_mean_line_of_all_its_sites_eV": {"r²SCAN": -0.85, "HSE06": -0.86, "PBEsol": -0.8}, "agreement_between_methods": "The three methods agree on the sign. They span 0.05 eV, or 8% of their mean size.", "parts_in_r²SCAN_eV": {"initial_state": -0.59, "screening": -0.02}, "alignment_and_images_included_in_r²SCAN_eV": -0.12, "reference_sites_in_r²SCAN": [{"share": 0.5, "neighbours": "4 Hf at 2.14 to 2.25 Å", "Bader_charge_e": -1.35, "shift_from_the_mean_eV": 0.24}, {"is_this_atom's": true, "share": 0.5, "neighbours": "3 Hf at 2.04 to 2.14 Å", "Bader_charge_e": -1.29, "shift_from_the_mean_eV": -0.24}], "shift_in_r²SCAN_in_a_cell_of_288_sites_eV": -0.63}], "structure_in_r²SCAN": {"shape": "One F lies between the sites, with 3 Hf at 2.14 to 2.46 Å and 6 O at 2.25 to 2.58 Å.", "largest_force_eV_per_Å": 0.02, "triplet_above_the_closed_shell_at_this_structure_and_k_point_eV": 4.69, "nearest_and_most_shifted_atoms": {"columns": "atom, x, y and z (Å from the defect's middle), Bader charge (e), and initial-state shift (eV; F 1s, Hf 4f and O 1s) from its own site in the perfect crystal, or for one of the defect's own atoms from its reference", "rows": ["F1 0.000 0.000 0.000 -0.79 -2.03", "Hf2 -0.992 -0.032 1.899 +2.67 -0.16", "O3 0.832 -1.111 -1.771 -1.27 -0.59", "Hf4 -0.539 -2.128 -0.621 +2.66 -0.03", "O5 0.008 -1.808 1.463 -1.28 -0.44", "O6 -1.778 1.502 0.559 -1.33 -0.37", "O7 1.220 2.057 -0.457 -1.28 -0.32", "Hf8 2.170 0.348 -1.112 +2.67 +0.15", "O9 -2.235 -1.095 0.320 -1.35 -0.37", "O10 0.702 1.073 2.242 -1.29 -0.15", "O11 -1.236 1.500 -2.064 -1.35 -0.22", "Hf12 -2.820 0.408 -1.072 +2.65 -0.17", "O13 -1.720 -1.115 -2.282 -1.35 -0.13", "O14 2.887 -1.098 0.314 -1.36 -0.16", "Hf15 -0.602 2.981 -0.659 +2.65 -0.11", "Hf16 -0.172 -0.095 -3.328 +2.63 -0.23", "O17 -1.707 -3.770 0.537 -1.35 -0.28", "Hf18 -3.285 2.565 1.530 +2.64 -0.29", "O19 1.065 -1.451 -4.203 -1.27 -0.31"]}, "references": {"F_O(+1)": "One F lies on a 3-fold site of O, with 3 Hf at 2.15 to 2.28 Å and 6 O at 2.48 to 2.77 Å. The site of O that holds F is of kind 2 of 2, which has 3 Hf at 2.04 to 2.14 Å in the perfect crystal."}, "primitive_cell_Å": ["5.1136 0.0000 -0.0068", "0.0000 5.1816 0.0000", "-0.8647 0.0000 5.2237"], "supercell_matrix": [[-1, 2, -1], [1, 2, 1], [2, -1, -1]], "nearest_image_Å": 12.4}, "run_times": ["r²SCAN relaxation in VASP, with core levels, a triplet's single point and Bader charges, 2 runs (144 to 145 atoms): 707 to 1,047 s each on 16 vCPUs (AMD EPYC).", "r²SCAN relaxation of the perfect cell in VASP, with core levels and Bader charges (144 atoms): 341 s on 16 vCPUs (AMD EPYC).", "r²SCAN single point in VASP, and its Bader charges in critic2, 3 runs (144 to 145 atoms): 274 to 376 s each on 16 vCPUs (AMD EPYC).", "r²SCAN single points without a core hole and with each, in VASP, from a semilocal warm-up, 4 runs (144 to 145 atoms): 580 to 891 s each on 16 vCPUs (AMD EPYC, Intel Xeon).", "HSE06 single point without a core hole, in VASP, from a semilocal warm-up, 3 runs (144 to 145 atoms): 1,025 to 1,950 s each on 16 vCPUs (AMD EPYC, Intel Xeon).", "HSE06 single point with a core hole, in VASP, from a semilocal warm-up, 7 runs (144 to 145 atoms): 1,254 to 2,133 s each on 16 vCPUs (AMD EPYC, Intel Xeon).", "PBEsol single points without a core hole and with each, in VASP, from a semilocal warm-up, 4 runs (144 to 145 atoms): 345 to 769 s each on 16 vCPUs (AMD EPYC).", "PBEsol single point without a core hole, in VASP, from a semilocal warm-up (144 atoms): 222 s on 16 vCPUs (AMD EPYC).", "r²SCAN relaxation in VASP, with core levels and a triplet's single point, 2 runs (288 to 289 atoms): 1,513 to 4,201 s each on 32 vCPUs (AMD EPYC, Intel Xeon).", "r²SCAN relaxation of the perfect cell in VASP, with core levels (288 atoms): 740 s on 32 vCPUs (AMD EPYC).", "r²SCAN single points without a core hole and with each, in VASP, from a semilocal warm-up, 4 runs (288 to 289 atoms): 765 to 1,959 s each on 32 vCPUs (AMD EPYC, Intel Xeon)."]}